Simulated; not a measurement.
{"material": "amorphous SiO₂/largely crystalline HfO₂ with an oxide layer of 75% Y and 25% Gd", "family": "dipole layers between amorphous silica and largely crystalline hafnia", "design": {"dopant": "Y", "codopant": "Gd", "share": 25}, "added_cations_1e14_per_cm2": {"Gd": 1.81, "Y": 5.44}, "method": "Learned potentials made this structure. NEP89 quenched the two films, and PET-MAD relaxed them, and then, with every mass set to 25 u, melted the middle of the stack at 5000 K, held it at 3200 K for 4.5 ps, cooled it to 1400 K in 9 ps and then to 100 K, and relaxed it. r²SCAN in VASP at 420 eV (PAW, Γ point, dipole correction) then relaxed it for up to 12 steps, towards 0.12 eV/Å. Atoms tagged 0 stayed where the potentials put them, and those tagged 2 moved as one body. A threshold shift is the vacuum step of a blank, which is the same stack with a layer of HfO₂, less this stack's. The learned potential is poor for open 4f shells, so it melted Y in place of Gd, and only the DFT relaxation tells the two apart. There Gd is trivalent, with its 4f electrons held in the core, so their levels are left out of the gap. Our DFT code has no PAW file of Eu, Gd or Yb with 4f in the core, so VASP calculated these cells. The undoped ones are our DFT code's.", "check_against_measurements": "This method missed its check: for six elements, differences between mean shifts were 0.32 V off, where 0.25 was allowed and predicting no change gives 0.44. That supports a large change's direction, and not its size. The other quantities are unchecked. Measured with Gd alone, in other stacks: about −0.35 V from a cap of unknown dose, though +0.11 V without the gate's silicon overlayer (Caraveo-Frescas et al., Applied Physics Letters, 2012). Measured with Y alone, in other stacks: −0.14 V for 0.1 nm of its oxide, and −0.22 V for 0.7 nm (Zheng et al., IEEE Transactions on Electron Devices, 2022).", "limits": "There is no silicon channel, gate metal or fixed charge, and the layer was put at the interface by hand. The potentials have no explicit long-range electrostatics. PET-MAD's energies favour large dipoles more than r²SCAN's do, so it probably exaggerates differences between layers. The slab's free faces can set its gap. The melt's height is fixed by an assumed volume for each oxide, which the added thickness mostly repeats.", "note": "This is one small glass. Its step scatters from glass to glass by 0.6 to 1.2 V, depending on the layer, so only the mean of many is a prediction. A state's shares are of its weight inside VASP's PAW spheres, and another division would give other shares.", "zero_of_the_shifts": "The blank only adds HfO₂ to HfO₂, which should shift nothing, yet its vacuum step lies 0.26 ± 0.05 V from that of the stack with no layer, for an unknown cause. So the zero of these shifts is unsure by about that much, and those from the blank were mostly more negative than the measured ones.", "threshold_shift_of_all_cells_V": {"mean": -0.417, "standard_error": 0.066, "cells": 128, "mean_from_the_stack_with_no_layer": -0.152}, "r2SCAN": {"vacuum_step_hafnia_less_silica_eV": -1.73, "slab_gap_eV": 3.637, "highest_filled_state_shares": {"O": 0.94, "Si": 0.0, "Hf": 0.0, "Gd": 0.02, "Y": 0.04}, "lowest_empty_state_shares": {"O": 0.14, "Si": 0.0, "Hf": 0.85, "Gd": 0.01, "Y": 0.01}, "threshold_shift_V": 0.434, "largest_force_left_eV_per_angstrom": 0.18, "dopants": {"Gd": {"effective_coordination_number": 5.16, "oxygen_bond_angstrom": 2.306, "share_of_its_oxygens_on_Si": 0.46, "share_of_its_oxygens_on_Hf": 0.54}, "Y": {"effective_coordination_number": 4.94, "oxygen_bond_angstrom": 2.251, "share_of_its_oxygens_on_Si": 0.68, "share_of_its_oxygens_on_Hf": 0.46}}, "Si_O_Si_bridges": 37, "oxygens_on_one_Si": 22, "O_O_bonds": 0}, "structure_from_the_learned_potentials": {"cell_angstrom": [10.5, 10.5, 29.0], "elements": "O O Si O O O O Si O O O Si O O O Si O Si Si O O O O O O O Si O Si Si O O O Si O O Si O Si O Si O O O O Si O O Si O Si O O O O Si O O Si O O Si Si O O Si Si O Si Si O O O O Hf O O O O O O O O O Hf Hf O Hf Hf O O Hf O Hf O O O Hf O Hf Hf O O O O O O Hf Hf O O O Hf Hf O O Hf O Hf O O Hf O O O Hf O O O O Hf Hf O Hf O O O Hf O O O O Hf Hf O O O O Gd O O O Gd Y Y Y O O O O O Y Y Y", "tags": "10001001100001100100101100100110101011111001100111110011100001001111001122121112221222121112211211212121222122111212121122221221111222112111212111111111111111111111", "positions_angstrom": [[6.33, 8.989, 9.87], [10.329, 9.98, 5.383], [3.38, 1.358, 6.086], [6.757, 5.049, 8.28], [0.939, 9.451, 9.748], [6.169, 8.656, 5.583], [4.841, 9.188, 7.765], [2.348, 9.613, 13.54], [7.866, 5.322, 12.144], [3.032, 5.545, 5.158], [8.821, 7.913, 5.459], [7.364, 7.682, 6.126], [7.902, 3.769, 6.311], [8.197, 7.205, 10.282], [3.797, 1.993, 10.66], [0.332, 0.782, 6.202], [10.494, 8.426, 7.491], [4.29, 2.039, 9.097], [10.331, 9.633, 8.581], [9.469, 2.91, 8.307], [9.436, 3.947, 10.708], [4.723, 3.605, 8.907], [2.319, 7.688, 11.169], [5.483, 0.874, 9.234], [10.488, 4.592, 6.603], [1.016, 7.548, 5.192], [10.425, 3.349, 9.575], [3.54, 8.05, 5.82], [9.413, 3.357, 6.747], [4.575, 5.122, 12.087], [4.547, 6.449, 13.031], [0.295, 0.471, 7.805], [0.876, 2.277, 10.243], [10.304, 8.426, 5.861], [1.565, 0.167, 14.543], [1.853, 0.997, 5.766], [2.234, 9.19, 10.691], [5.256, 5.54, 10.595], [0.471, 4.134, 14.646], [6.212, 8.839, 15.618], [8.423, 1.235, 13.413], [9.912, 2.078, 5.879], [6.963, 6.157, 5.823], [6.872, 3.469, 10.424], [0.83, 4.639, 9.071], [3.625, 4.202, 5.924], [1.872, 6.428, 7.324], [3.921, 9.453, 13.693], [7.714, 8.359, 9.249], [3.68, 9.628, 10.042], [5.905, 4.494, 9.55], [6.992, 0.392, 13.609], [3.558, 1.579, 7.693], [3.666, 2.724, 5.235], [9.543, 0.321, 12.759], [5.059, 9.783, 9.23], [2.046, 10.236, 12.006], [4.324, 0.111, 5.619], [2.386, 6.914, 5.84], [5.187, 4.408, 6.292], [7.48, 7.823, 7.726], [8.462, 6.817, 11.862], [4.714, 9.126, 6.164], [2.556, 3.998, 7.148], [9.152, 9.323, 15.697], [8.063, 3.857, 11.501], [4.36, 2.181, 15.224], [0.909, 2.864, 15.681], [6.7, 4.818, 6.669], [1.29, 4.928, 7.559], [7.951, 2.556, 12.515], [8.828, 9.556, 9.178], [6.333, 5.761, 23.778], [1.083, 8.515, 22.017], [7.795, 0.821, 19.373], [1.074, 5.788, 21.826], [2.858, 4.339, 20.272], [0.513, 1.823, 18.202], [1.219, 7.072, 17.435], [4.587, 8.517, 22.005], [4.585, 0.542, 21.82], [6.333, 0.511, 23.773], [4.378, 9.68, 18.149], [2.83, 5.763, 23.772], [9.835, 9.635, 22.315], [8.081, 1.798, 23.41], [1.457, 8.263, 13.753], [8.082, 7.047, 23.407], [5.731, 3.257, 17.374], [4.42, 4.587, 18.079], [10.175, 4.468, 20.174], [4.583, 1.8, 23.404], [4.581, 3.266, 22.015], [1.538, 1.071, 16.289], [1.316, 4.62, 18.154], [9.832, 8.2, 23.842], [3.401, 1.426, 16.34], [8.14, 4.719, 19.444], [6.33, 8.203, 23.829], [4.586, 5.704, 19.716], [4.582, 7.052, 23.399], [7.961, 1.253, 17.389], [6.33, 2.952, 23.839], [7.456, 4.266, 17.549], [1.078, 3.263, 22.014], [9.83, 5.758, 23.778], [8.089, 8.512, 22.017], [1.358, 3.253, 19.563], [9.828, 4.382, 22.307], [9.829, 2.95, 23.835], [0.663, 8.38, 19.442], [5.885, 6.996, 18.959], [1.046, 0.112, 19.542], [2.829, 4.383, 22.307], [9.543, 10.317, 19.7], [2.836, 8.202, 23.828], [2.62, 8.347, 18.242], [9.836, 0.51, 23.786], [7.495, 0.013, 15.867], [1.393, 9.96, 17.598], [2.83, 2.952, 23.834], [2.836, 9.635, 22.303], [8.088, 0.536, 21.829], [4.584, 5.787, 21.822], [9.256, 6.444, 18.788], [1.081, 1.799, 23.406], [2.837, 0.511, 23.771], [5.63, 1.887, 18.821], [2.587, 1.606, 19.675], [6.263, 10.18, 20.192], [5.709, 8.35, 17.546], [6.333, 4.384, 22.309], [8.079, 3.259, 22.015], [1.08, 7.049, 23.406], [8.45, 2.723, 19.421], [6.302, 4.554, 20.201], [8.08, 5.786, 21.825], [0.742, 6.273, 19.402], [3.912, 7.38, 16.953], [2.812, 9.642, 20.125], [1.078, 0.54, 21.825], [3.941, 1.883, 13.7], [6.339, 9.635, 22.304], [4.445, 0.525, 19.703], [1.57, 5.35, 14.815], [7.49, 9.36, 17.841], [5.47, 3.911, 12.662], [4.357, 3.732, 15.756], [9.578, 8.479, 17.83], [10.015, 6.946, 12.305], [7.744, 7.914, 12.838], [3.029, 4.592, 11.917], [2.037, 2.42, 12.005], [5.633, 8.231, 13.577], [5.557, 1.917, 12.189], [9.809, 8.868, 13.611], [9.522, 4.456, 15.246], [8.751, 1.575, 14.985], [2.859, 6.821, 19.532], [0.632, 3.7, 13.107], [5.86, 1.757, 15.804], [9.251, 2.956, 16.754], [2.79, 5.443, 16.608], [1.665, 6.256, 12.605]]}, "structure_after_r2SCAN": {"cell_angstrom": [10.5, 10.5, 29.0], "elements": "O O Si O O O O Si O O O Si O O O Si O Si Si O O O O O O O Si O Si Si O O O Si O O Si O Si O Si O O O O Si O O Si O Si O O O O Si O O Si O O Si Si O O Si Si O Si Si O O O O Hf O O O O O O O O O Hf Hf O Hf Hf O O Hf O Hf O O O Hf O Hf Hf O O O O O O Hf Hf O O O Hf Hf O O Hf O Hf O O Hf O O O Hf O O O O Hf Hf O Hf O O O Hf O O O O Hf Hf O O O O Gd O O O Gd Y Y Y O O O O O Y Y Y", "tags": "10001001100001100100101100100110101011111001100111110011100001001111001122121112221222121112211211212121222122111212121122221221111222112111212111111111111111111111", "positions_angstrom": [[6.334, 9.006, 9.869], [10.329, 9.98, 5.383], [3.38, 1.358, 6.086], [6.757, 5.049, 8.28], [0.96, 9.439, 9.708], [6.169, 8.656, 5.583], [4.841, 9.188, 7.765], [2.243, 9.641, 13.463], [7.798, 5.336, 12.129], [3.032, 5.545, 5.158], [8.821, 7.913, 5.459], [7.364, 7.682, 6.126], [7.902, 3.769, 6.311], [8.149, 7.175, 10.236], [3.756, 1.995, 10.616], [0.332, 0.782, 6.202], [10.494, 8.426, 7.491], [4.286, 2.047, 9.076], [10.331, 9.633, 8.581], [9.469, 2.91, 8.307], [9.379, 4.042, 10.631], [4.723, 3.605, 8.907], [2.346, 7.699, 11.109], [5.496, 0.897, 9.225], [10.488, 4.592, 6.603], [1.016, 7.548, 5.192], [10.394, 3.378, 9.564], [3.54, 8.05, 5.82], [9.413, 3.357, 6.747], [4.523, 5.149, 12.059], [4.499, 6.476, 12.996], [0.295, 0.471, 7.805], [0.783, 2.256, 10.226], [10.304, 8.426, 5.861], [1.393, 0.219, 14.391], [1.853, 0.997, 5.766], [2.249, 9.201, 10.64], [5.215, 5.572, 10.572], [0.248, 4.242, 14.436], [6.045, 8.932, 15.44], [8.348, 1.249, 13.287], [9.912, 2.078, 5.879], [6.963, 6.157, 5.823], [6.822, 3.494, 10.408], [0.839, 4.64, 9.074], [3.625, 4.202, 5.924], [1.872, 6.428, 7.324], [3.81, 9.503, 13.678], [7.706, 8.364, 9.236], [3.708, 9.656, 10.04], [5.877, 4.526, 9.535], [6.873, 0.466, 13.47], [3.558, 1.579, 7.693], [3.666, 2.724, 5.235], [9.44, 0.293, 12.659], [5.076, 9.804, 9.216], [2.009, 10.249, 11.927], [4.324, 0.111, 5.619], [2.386, 6.914, 5.84], [5.187, 4.408, 6.292], [7.48, 7.823, 7.726], [8.391, 6.821, 11.818], [4.714, 9.126, 6.164], [2.556, 3.998, 7.148], [8.885, 9.417, 15.541], [8.032, 3.896, 11.451], [4.136, 2.241, 15.071], [0.682, 2.981, 15.466], [6.7, 4.818, 6.669], [1.29, 4.928, 7.559], [7.93, 2.574, 12.413], [8.832, 9.55, 9.19], [5.984, 5.986, 23.485], [0.734, 8.74, 21.725], [7.468, 0.975, 19.135], [0.726, 6.012, 21.533], [2.49, 4.553, 19.991], [0.204, 1.958, 17.984], [0.958, 7.2, 17.181], [4.238, 8.742, 21.713], [4.236, 0.767, 21.528], [5.984, 0.736, 23.481], [4.056, 9.84, 17.906], [2.482, 5.988, 23.479], [9.487, 9.86, 22.022], [7.732, 2.023, 23.118], [1.369, 8.283, 13.668], [7.733, 7.272, 23.115], [5.468, 3.42, 17.154], [4.152, 4.744, 17.839], [9.852, 4.635, 19.909], [4.234, 2.025, 23.112], [4.233, 3.491, 21.722], [1.262, 1.195, 16.072], [0.988, 4.732, 17.877], [9.484, 8.425, 23.55], [3.124, 1.522, 16.162], [7.826, 4.874, 19.196], [5.982, 8.427, 23.537], [4.293, 5.896, 19.436], [4.234, 7.277, 23.106], [7.733, 1.432, 17.186], [5.982, 3.177, 23.546], [7.18, 4.437, 17.3], [0.73, 3.488, 21.722], [9.481, 5.983, 23.485], [7.74, 8.737, 21.725], [1.025, 3.408, 19.317], [9.479, 4.607, 22.015], [9.48, 3.175, 23.543], [0.384, 8.5, 19.19], [5.612, 7.16, 18.694], [0.722, 0.277, 19.289], [2.48, 4.608, 22.015], [9.23, 10.452, 19.514], [2.487, 8.427, 23.536], [2.311, 8.508, 17.982], [9.487, 0.735, 23.494], [7.26, 0.158, 15.7], [1.086, 10.108, 17.371], [2.481, 3.176, 23.542], [2.487, 9.86, 22.011], [7.739, 0.761, 21.537], [4.235, 6.012, 21.53], [8.973, 6.564, 18.534], [0.732, 2.023, 23.114], [2.488, 0.736, 23.479], [5.346, 2.038, 18.58], [2.284, 1.786, 19.407], [5.916, 10.352, 19.938], [5.396, 8.532, 17.307], [5.984, 4.608, 22.016], [7.73, 3.484, 21.722], [0.731, 7.274, 23.114], [8.132, 2.89, 19.184], [5.974, 4.736, 19.93], [7.731, 6.011, 21.533], [0.471, 6.411, 19.137], [3.641, 7.547, 16.726], [2.482, 9.832, 19.861], [0.729, 0.765, 21.533], [3.795, 1.899, 13.543], [5.99, 9.86, 22.011], [4.115, 0.711, 19.422], [1.345, 5.452, 14.626], [7.152, 9.611, 17.671], [5.406, 3.927, 12.634], [4.117, 3.804, 15.555], [9.244, 8.607, 17.636], [9.946, 6.966, 12.231], [7.672, 7.939, 12.771], [2.981, 4.617, 11.871], [1.972, 2.434, 11.977], [5.53, 8.299, 13.402], [5.51, 1.95, 12.11], [9.714, 8.867, 13.556], [9.294, 4.581, 15.011], [8.64, 1.621, 14.853], [2.575, 6.993, 19.263], [0.467, 3.795, 12.912], [5.631, 1.832, 15.654], [9.025, 3.125, 16.573], [2.526, 5.598, 16.397], [1.573, 6.269, 12.464]]}, "run_times": ["melt and quench of 2 cells with the learned potential PET-MAD, 64 runs (164 atoms): 2,762 to 4,802 s each on 4 vCPUs (AMD EPYC, Intel Xeon).", "r²SCAN relaxation in VASP, 128 runs (164 atoms): 996 to 7,577 s each on 16 vCPUs (AMD EPYC, Intel Xeon).", "HSE06 single point in VASP, 4 runs (164 atoms): 1,537 to 2,194 s each on 16 vCPUs (AMD EPYC, Intel Xeon)."]}